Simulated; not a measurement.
{"formula": "Na6AgF12", "space_group": "R-3", "property": "orbital make-up of the electronic states", "method": {"name": "r²SCAN, with Löwdin's projections of the states", "program": "our DFT code", "known_error": "In our tests on 61 crystals, our DFT code and VASP agreed within 0.05 eV on a centre and 1 point on a share nine times in ten, but another choice of orbitals often changes a share by 10 to 60% of itself, and typically moves a centre by 0.1 eV, or by 0.3 for an early metal's d and 0.7 for a metal's p."}, "notes": ["Our DFT code projects the states on free atoms' orbitals, made orthogonal by Löwdin's method, and our own script averages over energy, so counts and shares are approximate.", "A shell's centre is the mean energy of the middle 80% of its filled states, over all its element's atoms, and its marks are the means around their 10% and 90% points. Its count includes its share of the bonds, so a formally empty shell has one too.", "What a shell has below the lowest energy that is counted, as in the 2s bands of N, O and F, is left out, so its count can be short.", "Energies are from the Fermi level, and states are counted down to −12 eV. A shell may have gaps between its marks, so its centre is a mean and needn't be a level. Weight in a distant band can pull a mark far out, and the centre too.", "Densities of states are of both spins, and are converged to about 5%, except beside narrow peaks and in dips. Those at the Fermi level are averaged over about 0.1 eV, so beside a steep edge they take in its tail.", "The rest of the states lies in shells that aren't named, such as most elements' outer s, or in no orbital, as between the atoms. Most metals' empty p shells aren't projected on, so their neighbours' counts and shares take in part of that weight.", "The remaining notes are on the crystal's structure and ground state.", "Without a U, r²SCAN can turn an insulating oxide or halide with moments into a metal.", "r²SCAN can give a metal moments that are too large, or that the real one lacks, and can choose the wrong order."], "caution": "The crystal's structure or ground state is in some doubt; see the notes after the results.", "values": {"filled_shells": {"Ag 4d": {"electrons_per_atom": 8.9, "centre_eV": -3.64, "lower_mark_eV": -5.5, "upper_mark_eV": -0.9}, "F 2p": {"electrons_per_atom": 5.6, "centre_eV": -2.7, "lower_mark_eV": -4.4, "upper_mark_eV": -1.6}}, "states_at_the_fermi_level_per_eV_per_atom": 0.13, "mean_states_per_eV_per_atom_in_ranges_from_the_fermi_level": {"−1.5 to 0 eV": 0.19, "−0.3 to 0 eV": 0.33, "0 to 0.3 eV": 0.19, "0 to 1.5 eV": 0.17}, "shares_at_the_fermi_level_percent": {"F 2p": 72, "Ag 4d": 26, "the rest": 3}, "states_at_the_fermi_level_per_eV_per_atom_of_its_element": {"Ag 4d": 0.65, "F 2p": 0.15}}, "structure": {"cell": {"a": 9.932, "c": 9.17}, "sites": [["Na", "18f", 0.0823, 0.2753, 0.6548], ["Ag", "3a", 0, 0, 0], ["F", "18f", 0.081, 0.2482, 0.3905], ["F", "18f", 0.0425, 0.1989, 0.8885]], "relaxed_in": "r²SCAN", "starting_structure": "a calculated one from the Alexandria database"}, "ground_state": {"method": "r²SCAN", "program": "our DFT code", "energy_above_hull_meV_per_atom": 44, "magnetic_order": "ferromagnetic", "kind_of_order_is_decided_in_this_method": false}, "notes_on_the_results": {"notes": ["Within 1.5 eV of the Fermi level the density of states, per eV and atom and averaged over about 0.1 eV, is highest (0.87) at the lower end of that range. Unaveraged, it is under 0.002, as in a gap or a very light band, from about −1.18 to −0.33 eV.", "The remaining notes are on the crystal's structure and ground state.", "The magnetic order is undecided, since the lowest states are too close to rank with confidence."]}, "run_times": {"this_property": ["Our DFT code, r²SCAN single point with density of states (19 atoms, 6×6×6 k-mesh, 11×11×11 k-mesh for the density of states, spin-polarised): 79 s on 16 vCPUs (Intel Xeon)."]}}